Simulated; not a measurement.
{"title": "A matched pair for the selective deposition of Mo: Mo(CO)₆, with butanal as the inhibitor, on Mo(110) and on SiO₂", "precursor": "Mo(CO)₆ [hexacarbonylmolybdenum]", "inhibitor": "butanal", "co-reactant": "H₂ [hydrogen]", "series": ["Selective deposition: each precursor, after butanal, on two surfaces. The first is bare Mo(110), and the second is amorphous SiO₂ with 4.1 OH per nm²", "Selective deposition: Mo(CO)₆ [hexacarbonylmolybdenum], after each inhibitor, on two surfaces. The first is bare Mo(110), and the second is amorphous SiO₂ with 4.1 OH per nm²"], "method": "Plane-wave PAW DFT, on periodic slabs. Learned potentials quenched any glass and proposed the poses and paths, and r²SCAN+rVV10 refined the lowest, so it gives the structures, bond lengths and charges. The other functionals' energies are single points on those structures, with hybrids only where the slab has a gap. A lower pose or path may exist, and only a few sorts of first reaction were searched. On a layer those were up to three sorts at what is left of the surface, and one attack on the inhibitor.", "known_errors": "Such calculations failed our test of whether they predict a measured selectivity. A kinetic rule, which we fixed beforehand, turned their energies into a call of growth on one surface, on the other, or with no selectivity. It was right for 22 of 50 published cases (44%), where always saying “no selectivity” is right for 25. Of the 25 selective cases it got 6 and had 3 backwards, and it called 9 of the other 25 selective. Where all the functionals agreed it was right for 19 of 38. On 24 further cases it got 11, as does that same guess. This tests the slabs, the energies and that rule together, and says nothing of any one energy's accuracy. The simpler comparisons of rates that are given here weren't tested themselves, and neither they nor the methods' agreement should be read as a forecast of whether or where a film grows. Each surface is one small, ideal patch, which is taken to stay as it is. A rate is that of the most reactive site that was found, however scarce, so a face with few such sites can seem as reactive as one with many. Steps, grain boundaries, dirt, later reactions, the precursor's decomposition in the gas and the growth of nuclei are left out, so a ratio of first steps' rates isn't a film's selectivity. This method's transition states missed our check against measurements: r²SCAN+rVV10 put 18 of 19, mostly of small molecules on silicon and metals, lower against the gas than experiments do, and was off by 0.38 eV on average (76% of their mean size, or 3.7 decades in a rate at 250 °C), and rev-vdW-DF2 by 0.30 eV (59%). A second check judged r²SCAN+rVV10's mean errors by pass marks that we fixed beforehand. Its measurements are mostly of small molecules, and its desorptions mostly of weakly bound ones, near 200 K. The 55 free-energy barriers to desorption from metals were 22% off, mostly too high, which passes, but is no better than guessing one value for all (rev-vdW-DF2 was 30% off, mostly too low, and misses). Without Au and Ag r²SCAN+rVV10's error is 32%, which would miss. The 31 on bare oxides and graphite were 18% off, which passes (rev-vdW-DF2 was 29% off, and misses). The 20 prefactors of desorption were 1.5 decades off, mostly too high, which only just passes, but is no better than guessing one value for all. The 16 free-energy barriers to a first reaction on metals were 26% off, mostly too low, which misses (rev-vdW-DF2 was 26% off, mostly too low, and misses). The 14 free-energy barriers to a layer's decomposition on metals were 51% off, mostly too high, which misses, and is no better than guessing one value for all (rev-vdW-DF2 was 50% off, and misses). The worst was four times too high, in a perfect layer that left its fragments no free site, and 3 more layers gave no value. The 10 chances that a precursor reacts at a collision were 4.2 decades off, too high in 8, which misses, and is no better than guessing one value for all (rev-vdW-DF2 was 4.0 decades off, too high in 8, and misses). About half of those references are our estimates from the dose that saturates a face, whereas the calculation is for its best site. The 12 chances that H₂ or CH₄ reacts at a collision with a metal were 1.6 decades off, too high in 12, which passes (rev-vdW-DF2 was 1.0 decades off, too high in 10, and passes). The 43 full layers' densities were 27% off, which misses. On metals the outcome was right for 42 of 43 molecules that react on heating, and 18 of 27 that leave whole, which misses. Another 5 of its slowest cases hadn't ended. No rate was checked for a precursor of Mo, Ru or Hf, on a native oxide, or for any precursor on a layer. The SiO₂ slab isn't in its lowest form. The values here count from the slab as it was prepared, unless they say otherwise.", "definitions": "Energies are electronic ones, in eV, with no zero-point term. A binding energy, a top and a reaction energy count from the surface and the molecule apart, and are negative where they lie lower. A reaction's top is its highest saddle, or what stands in for one, and its products may lie higher still. Its barrier is that top above the whole molecule's bound state, as it's given. No barrier was searched between that state and the gas or a path's start, so the desorption barrier is taken as the binding's size. A reaction's values are those of the site where its path was followed, and its product may lie lower at another. A table of the fastest reaction's rates takes each method's own fastest at each temperature. But on a layer each reaction's way in from the gas was followed too, and gives the top where it's the harder step. A layer's loss counts from the intact layer, with any co-reactant apart. It's that of one of the better-held molecules, so a weaker one may go sooner, and the last ones later. A method that has no value for it is given r²SCAN+rVV10's in the fates. Those and the uptakes are a freshly dosed layer's, before any co-reactant. A star marks what is bound to the surface, and ·H a molecule or ligand that has taken up a hydrogen.", "rates": {"about": "Rates are by transition-state theory, from each named method's energies on r²SCAN+rVV10's structures, with a value for each temperature. The spread is the range of the methods' logarithms. rev-vdW-DF2 and optB88-vdW are close kin, so their agreement shows little. Gases are ideal, with their translation, rigid rotation, symmetry number and spin. Calculated vibrations are r²SCAN+rVV10's harmonic ones, of the whole molecule and of the surface's light atoms that it engages. A small imaginary one counts as real, and any under 50 cm⁻¹ is raised to that. Estimated vibrations come from a rule of ours, which turns a gas's rigid motions into soft vibrations and is fitted to calculated ones, so their prefactors are only typical ones. On 919 calculated states, most of them outside that fit, it misses the free energy's thermal part by 12% on average (about 13-fold in a rate at 280 °C), and by far more with bulky ligands, so it's shifted to match a like calculated state where there is one. For a bulky precursor that is bonded or reacting on an insulator's layer, that shift instead comes from fits of ours to how tightly its structure is held, made on about 4,000 calculated states. With each face left out in turn, they miss those states' thermal part by 5% on average (about threefold in a rate at 250 °C). They're less sure in the most crowded states, and at a top that is no saddle. On a conductor's layer the same fits are used, and are less sure, since they were made on insulators. They're corrected there by half of their mean miss on the clean face, for that precursor or else for others. Every site is taken to cover 0.2 nm², to match the calculated one, to ignore its neighbours and to trap each molecule that strikes it while it's empty. Desorption follows from that by detailed balance. “At once” marks a constant over kT/h, about 10¹³ s⁻¹, where this theory fails and no spread is given. A reaction's rate is how fast an unreacted site is converted for good, if that were its only reaction. A product can fall back until its by-product leaves, or until a further step uses it up, which is assumed to take a second. Only the time that a site spends unreacted is counted, so a rate can exceed that step's. A layer's group that leaves as a molecule counts as lost only once it's in the gas. An H atom that splits off an arriving molecule on a metal is assumed not to return. The rate includes the wait for a molecule, so it can't exceed the collisions, and methods that all reach that limit may still differ on the barrier. Tunnelling, other conformers and a weakly bound molecule's free gliding are left out, so the spread isn't the whole error. These are single steps on an ideal face, and not rates of growth.", "celsius": [150, 250, 350], "pressures_Pa": {"precursor": 10, "inhibitor": 100, "co-reactant": 100}}, "surfaces": {"Mo(110)": {"is": "bare Mo(110)", "work_function_eV": {"r²SCAN+rVV10": 4.74}}, "SiO₂": {"is": "amorphous SiO₂ with 4.1 OH per nm²", "note": "This is one patch of 1.5 nm² of one glass, whose sites differ from each other and from other patches'. It has strained small rings, and hollows about 5 Å deep.", "slab's_band_edges_from_the_vacuum_eV": {"r²SCAN+rVV10": {"highest_filled": -8.15, "lowest_empty": -1.93}, "HSE06-D3(BJ)": {"highest_filled": -9.09, "lowest_empty": -1.75}}}}, "precursor_on_the_clean_surfaces": {"Mo(110)": {"cell": "1.12 nm², 64 atoms before the gas, 3×3 k-points and 540 eV", "doubts": ["Some of these results are doubtful; see the notes after them."], "whole_molecule": {"held_by": "9 bonds between its C and the face's Mo, 4 bonds between its Mo and the face's Mo and 5 bonds between its O and the face's Mo", "shortest_distances_Å": {"its C to the face's Mo": 2.02, "its Mo to the face's Mo": 2.69, "its O to the face's Mo": 2.12}, "its_most_stretched_bond": "Mo–C, by 22%", "bader_charge_of_the_bound_molecule_e": -3.18, "binding_energy_eV": {"r²SCAN+rVV10": -5.35, "rev-vdW-DF2": -4.77, "optB88-vdW": -4.51, "spread": "0.84 eV (16%)"}, "vibrations": "calculated", "desorption": {"log10_prefactor_per_second_at_250_C": 20.0, "log10_rate_constant_per_second": {"r²SCAN+rVV10": [-44.3, -32.0, -23.7], "rev-vdW-DF2": [-37.4, -26.4, -19.0], "optB88-vdW": [-34.3, -23.9, -16.9], "spread": [10.0, 8.1, 6.8]}}}, "fastest_reaction_by_r²SCAN+rVV10_at_250_C": {"equation": "Mo(CO)₆ → Mo(CO)₅* + CO*", "doubts": ["Some of these results are doubtful; see the notes after them."], "sort": "scission of its Mo–CO bond", "lengths_at_its_top_Å": {"Mo–C, parting": 2.7}, "bader_charge_of_the_gas's_atoms_at_its_end_e": -3.06, "reaction_energy_eV": {"r²SCAN+rVV10": -5.92, "rev-vdW-DF2": -5.3, "optB88-vdW": -5.03, "spread": "0.89 eV (15%)"}, "vibrations": "calculated", "log10_prefactor_per_second_at_250_C": 12.5, "notes_on_the_results": {"doubts": ["One of its bonds parts where no saddle was located, so its saddle is that of another stage.", "Its reaction energy is that of a lower form of the product, to which no way was calculated."]}}, "notes_on_the_results": {"doubts": ["The bound molecule has a bond far longer than in the gas (Mo–C, by 22%), so it's only loosely called whole."]}}, "SiO₂": {"cell": "1.45 nm², 101 atoms before the gas, 1×1 k-points and 540 eV", "whole_molecule": {"held_by": "2 hydrogen bonds between its O and the face's H", "shortest_distances_Å": {"its O to the face's H": 1.9}, "bader_charge_of_the_bound_molecule_e": 0.0, "binding_energy_eV": {"r²SCAN+rVV10": -0.76, "rev-vdW-DF2": -0.64, "optB88-vdW": -0.95, "HSE06-D3(BJ)": -0.89, "ωB97M-V": -0.78, "spread": "0.31 eV (41%)"}, "vibrations": "calculated", "desorption": {"log10_prefactor_per_second_at_250_C": 17.6, "log10_rate_constant_per_second": {"r²SCAN+rVV10": [9.9, 11.4, 12.3], "rev-vdW-DF2": [11.3, 12.5, "at once"], "optB88-vdW": [7.5, 9.5, 10.8], "HSE06-D3(BJ)": [8.3, 10.1, 11.3], "ωB97M-V": [9.6, 11.1, 12.2], "spread": [3.8, 3.0, null]}}}, "fastest_reaction_by_r²SCAN+rVV10_at_250_C": {"equation": "Mo(CO)₆ → Mo(CO)₅* + CO", "sort": "loss of its CO to the gas", "lengths_at_its_top_Å": {"Mo–C, parting": 3.02, "Mo–O, forming": 2.88}, "reaction_energy_with_the_by_product_in_the_gas_eV": {"r²SCAN+rVV10": 0.25, "rev-vdW-DF2": 0.41, "optB88-vdW": 0.06, "HSE06-D3(BJ)": 0.16, "ωB97M-V": 0.05, "spread": "0.36 eV (144%)"}, "desorption_barrier_of_the_by_product_eV": {"r²SCAN+rVV10": 0.11, "rev-vdW-DF2": 0.09, "optB88-vdW": 0.14, "HSE06-D3(BJ)": 0.12, "ωB97M-V": 0.11, "spread": "0.05 eV (45%)"}, "vibrations": "calculated", "log10_prefactor_per_second_at_250_C": 13.3}}}, "inhibitor_on_the_clean_surfaces": {"Mo(110)": {"cell": "1.12 nm², 64 atoms before the gas, 3×3 k-points and 540 eV", "whole_molecule": {"held_by": "2 bonds between its O and the face's Mo and 4 bonds between its C and the face's Mo", "shortest_distances_Å": {"its O to the face's Mo": 2.08, "its C to the face's Mo": 2.26}, "its_most_stretched_bond": "C–O, by 18%", "bader_charge_of_the_bound_molecule_e": -1.02, "binding_energy_eV": {"r²SCAN+rVV10": -2.6, "rev-vdW-DF2": -2.31, "optB88-vdW": -2.25, "spread": "0.35 eV (13%)"}, "vibrations": "calculated", "desorption": {"log10_prefactor_per_second_at_250_C": 18.7, "log10_rate_constant_per_second": {"r²SCAN+rVV10": [-12.1, -6.2, -2.2], "rev-vdW-DF2": [-8.6, -3.4, 0.1], "optB88-vdW": [-8.0, -2.9, 0.6], "spread": [4.1, 3.3, 2.8]}}}, "fastest_reaction_by_r²SCAN+rVV10_at_250_C": {"equation": "butanal → C₄H₇O* + H*, by C–H scission", "doubts": ["Some of these results are doubtful; see the notes after them."], "sort": "scission of one of its C–H bonds", "lengths_at_its_top_Å": {"C–H, parting": 1.58}, "bader_charge_of_the_gas's_atoms_at_its_end_e": -1.55, "vibrations": "calculated", "log10_prefactor_per_second_at_250_C": 13.1, "notes_on_the_results": {"doubts": ["By r²SCAN+rVV10 at 250 °C its H could return within a second, so its rate holds only if that H is carried off."]}}}, "SiO₂": {"cell": "1.45 nm², 101 atoms before the gas, 1×1 k-points and 540 eV", "whole_molecule": {"held_by": "2 hydrogen bonds between its O and the face's H", "shortest_distances_Å": {"its O to the face's H": 1.8}, "bader_charge_of_the_bound_molecule_e": 0.05, "binding_energy_eV": {"r²SCAN+rVV10": -1.19, "rev-vdW-DF2": -1.14, "optB88-vdW": -1.36, "HSE06-D3(BJ)": -1.23, "ωB97M-V": -1.19, "spread": "0.22 eV (18%)"}, "vibrations": "calculated", "desorption": {"log10_prefactor_per_second_at_250_C": 18.0, "log10_rate_constant_per_second": {"r²SCAN+rVV10": [5.1, 7.6, 9.2], "rev-vdW-DF2": [5.7, 8.1, 9.6], "optB88-vdW": [3.0, 5.9, 7.8], "HSE06-D3(BJ)": [4.6, 7.2, 8.9], "ωB97M-V": [5.1, 7.6, 9.2], "spread": [2.7, 2.2, 1.8]}}}, "fastest_reaction_by_r²SCAN+rVV10_at_250_C": {"equation": "O–H* + butanal → O–(butanal·H)*", "doubts": ["Some of these results are doubtful; see the notes after them."], "sort": "addition of the face's O–H across its C=O bond", "lengths_at_its_top_Å": {"O–H, parting": 1.63, "H–O, forming": 1.02, "C–O, forming": 2.07}, "bader_charge_of_the_gas's_atoms_at_its_end_e": -0.03, "vibrations": "calculated", "log10_prefactor_per_second_at_250_C": 12.4, "notes_on_the_results": {"doubts": ["By r²SCAN+rVV10 at 250 °C its product mostly falls back, so its rate rests on the assumed further step, and would be higher if that is quicker."]}}, "other_reactions": [{"equation": "butanal → C₄H₈O*, with new covalent bonds"}]}}, "inhibitor_layers": {"Mo(110)": {"form": "a layer of C₄H₇O from butanal, held by O–Mo and C–Mo bonds (butanal → C₄H₇O* + ½ H₂)", "molecules_in_the_cell": 9, "molecules_per_nm2": 5.9, "height_Å": 5.9, "bonds_to_the_face": {"C–Mo": {"for_each_molecule": 2.0, "mean_Å": 2.39}, "O–Mo": {"for_each_molecule": 2.4, "mean_Å": 2.19}}, "share_of_the_face_hidden_from_above": 1.0, "widest_opening_from_above_Å": 0.3, "widest_opening_with_one_missing_Å": 0.4, "energy_of_adding_the_first_eV": {"r²SCAN+rVV10": -2.38, "rev-vdW-DF2": -2.19, "optB88-vdW": -2.13, "spread": "0.25 eV (11%)"}, "loss_by_H₂": {"equation": "C₄H₇O* + H₂ → butanal + H*", "doubts": ["Some of these results are doubtful; see the notes after them."], "reaction_energy_with_the_by_product_in_the_gas_eV": {"r²SCAN+rVV10": 0.95, "rev-vdW-DF2": 0.86, "optB88-vdW": 1.01, "spread": "0.15 eV (16%)"}, "vibrations": "calculated", "log10_rate_per_molecule_per_second": {"r²SCAN+rVV10": [-5.8, -3.7, -2.4], "rev-vdW-DF2": [-6.8, -4.6, -3.1], "optB88-vdW": [-5.5, -3.6, -2.2], "spread": [1.3, 1.0, 0.9]}, "notes_on_the_results": {"doubts": ["Its saddle is very loose, or another motion's.", "This is of H₂'s binding. No bound state of the whole molecule was found.", "The layer is crowded, in that its weakest molecule gains 1.8 eV less than a lone one in r²SCAN+rVV10. Any one molecule's loss can relieve that, so a fast loss may only thin the layer."]}}}, "SiO₂": {"no_layer": "No layer was built, since by r²SCAN+rVV10 the whole molecule leaves within a second even at 100 °C, and no reaction that was found would leave a lasting product within an hour at 1 kPa and up to 400 °C."}}, "precursor_on_a_full_layer": {"Mo(110)": {"cell": "1.54 nm², with 196 atoms in the slab and its layer, 2×2 k-points and a cutoff of 540 eV", "whole_molecule": {"held_by": "no bond or hydrogen bond, going by distances", "shortest_distances_Å": {"its O to an inhibitor's H": 2.68}, "height_of_its_Mo_above_the_undisturbed_layer's_highest_heavy_atom_Å": 2.4, "bader_charge_of_the_bound_molecule_e": -0.02, "binding_energy_eV": {"r²SCAN+rVV10": -0.51, "rev-vdW-DF2": -0.39, "optB88-vdW": -0.6, "spread": "0.21 eV (41%)"}, "vibrations": "estimated", "desorption": {"log10_prefactor_per_second_at_250_C": 16.4, "log10_rate_constant_per_second": {"r²SCAN+rVV10": [11.7, 12.6, "at once"], "rev-vdW-DF2": ["at once", "at once", "at once"], "optB88-vdW": [10.6, 11.7, 12.4]}}}}}, "precursor_on_a_layer_with_one_molecule_missing": {"Mo(110)": {"cell": "1.54 nm², with 184 atoms in the slab and its layer, 2×2 k-points and a cutoff of 540 eV", "whole_molecule": {"held_by": "no bond or hydrogen bond, going by distances", "shortest_distances_Å": {"its O to an inhibitor's H": 2.57}, "height_of_its_Mo_above_the_undisturbed_layer's_highest_heavy_atom_Å": 2.0, "bader_charge_of_the_bound_molecule_e": -0.03, "binding_energy_eV": {"r²SCAN+rVV10": -0.44, "rev-vdW-DF2": -0.32, "optB88-vdW": -0.55, "spread": "0.23 eV (52%)"}, "vibrations": "estimated", "desorption": {"log10_rate_constant_per_second": {"r²SCAN+rVV10": [12.5, "at once", "at once"], "rev-vdW-DF2": ["at once", "at once", "at once"], "optB88-vdW": [11.1, 12.2, 12.8]}}}, "fastest_reaction_by_r²SCAN+rVV10_at_250_C": {"equation": "Mo(CO)₆ → Mo(CO)₅* + CO*", "sort": "scission of its Mo–CO bond", "lengths_at_its_top_Å": {"Mo–C, parting": 2.91}, "reaction_energy_eV": {"r²SCAN+rVV10": -0.62, "rev-vdW-DF2": -0.29, "optB88-vdW": -0.51, "spread": "0.33 eV (53%)"}, "vibrations": "estimated", "log10_prefactor_per_second_at_250_C": 10.1}, "other_reactions": [{"equation": "[C₄H₇O]* + Mo(CO)₆ → [C₄H₇O]Mo(CO)₅* + CO, where the inhibitor's group is in square brackets", "doubts": ["Its way in between the inhibitors wasn't followed all the way from the gas, and may have a higher point.", "Some of these results are doubtful; see the notes after them."], "r²SCAN+rVV10": {"reaction_energy_with_the_by_product_in_the_gas_eV": 2.24}, "notes_on_the_results": {"doubts": ["Its saddle wasn't followed down to the reactants and the products."]}}]}}, "comparison": {"about": "These are calculated steps on ideal slabs, and no forecast of whether or where a film grows, even where the methods agree. A rule that we built on such steps called 22 of 50 published cases of selective deposition rightly (44%), where always saying “no selectivity” gets 25. What follows comes from the same states as the rates above. The precursor's uptake is how often an empty site gains it for at least a second. Where the bound molecule stays that long, every collision is assumed to count, less any that a calculated saddle before that state turns back. Otherwise it's the collisions times the chance of its likeliest reaction that leaves its central atom there. It has a range where a product can fall back or carry that atom off, or where the whole molecule, if it ignored its neighbours, would fill most sites but leaves within a second, as the further step that uses that state up takes a second or no time. Where r²SCAN+rVV10 has a by-product leave within that second, its calculated exit is the further step, and gives no range. By our own criterion the inhibitor stays where a lone molecule takes the layer's form within 100 s at 100 Pa, and then can't return to the gas within a second. A form that loses an H to a metal, or an acidic one to a bare metallic nitride's N or a metal's adsorbed O (whose hop to the metal is assumed), stays instead unless it's over 0.2 eV uphill in free energy, with that H adsorbed or gone as H₂ at 0.1 Pa, and always where we lack the H's energy. The layer is then taken to be complete, unless heat removes one of its molecules, or takes one over the top of a scission on a metal (other than a β hydrogen's), within a second, which may only thin it, and the precursor then has no rate. Nor has it where a form that wouldn't last crosses such a top, or loses one of two fragments other than H, sooner than it returns to the gas. Otherwise, where no form stays the surface is taken to be clean, though a few molecules may still break there, and where only another form does, whose layer wasn't calculated, the precursor has no rate. A layer is full by our own cut-off on what a further molecule gains, and a missing molecule's site is as it was before the inhibitor came. Further bonds, cross-links and reactions of a molecule's leftover ligands are left out, and only a few sorts of loss were searched. A form that has given off a by-product is assumed not to return, though on a hydroxylated oxide it might, by taking a neighbouring OH's proton.", "the_inhibitor's_fate": {"Mo(110)": {"note": "These leave out its decomposition, which has no calculated rate.", "r²SCAN+rVV10": ["stays unless it decomposes", "stays unless it decomposes", "stays but may not fill its layer"], "rev-vdW-DF2": ["stays but may not fill its layer", "stays but may not fill its layer", "stays but may not fill its layer"], "optB88-vdW": ["stays unless it decomposes", "stays but may not fill its layer", "stays but may not fill its layer"]}, "SiO₂": {"r²SCAN+rVV10": ["reacts too slowly to stay", "reacts too slowly to stay", "reacts too slowly to stay"], "rev-vdW-DF2": ["reacts too slowly to stay", "reacts too slowly to stay", "reacts too slowly to stay"], "optB88-vdW": ["reacts too slowly to stay", "reacts too slowly to stay", "reacts too slowly to stay"], "HSE06-D3(BJ)": ["reacts too slowly to stay", "reacts too slowly to stay", "reacts too slowly to stay"], "ωB97M-V": ["reacts too slowly to stay", "reacts too slowly to stay", "reacts too slowly to stay"]}}, "log10_of_the_precursor's_uptake_on_Mo(110)_over_that_on_SiO₂": {"without the inhibitor": {"r²SCAN+rVV10": [9.9, 8.8, 8.1], "rev-vdW-DF2": [11.6, 10.3, 9.3], "optB88-vdW": [7.1, 6.6, 6.2], "spread": [4.5, 3.7, 3.1]}}, "at_250_C": {"the inhibitor": "By r²SCAN+rVV10, on Mo(110) the inhibitor stays unless it decomposes, and on SiO₂ it reacts too slowly to stay. On Mo(110) no rate is given for the layer's loss by heat. The film's own surface is like Mo(110), so in this model further doses of the inhibitor would fare on the film as they do there.", "without the inhibitor": "By r²SCAN+rVV10, on Mo(110) the precursor binds by 5.4 eV and stays, and is assumed to be taken up at every collision, which is an upper limit, as any barrier on its way in is left out. On Mo(110) its bound state already has a bond far longer than in the gas, and so is partly reacted. On SiO₂ the precursor is taken up by reacting (Mo(CO)₆ → Mo(CO)₅* + CO), at about 10^-5 s⁻¹. Its calculated uptake is at least tenfold faster on Mo(110) by all 3 methods."}}}